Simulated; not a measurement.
{"formula": "Ca2La3Pt2", "space_group": "C2/m", "property": "plasma frequency and Fermi velocity", "method": {"name": "r²SCAN", "program": "The DFT code and BoltzTraP2 26.3.1", "known_error": "In our tests on 28 metals, its plasma frequencies missed the measured ones by 13% in the median and were mostly too high, most of all in the magnets Fe and FeSn, at 1.7 and 2.6 times the measured."}, "notes": ["BoltzTraP2 interpolated the bands from 5408 irreducible k-points. The sums over the Fermi surface are at 300 K, without spin–orbit coupling. The plasma frequency is Drude's, unscreened. All electrons are taken to have one mean free path λ, which isn't calculated. Correlations that make electrons heavier are left out."], "structure": {"cell": {"a": 13.335, "b": 3.972, "c": 9.63, "beta": 119.1}, "sites": [["Ca", "4i", 0.3206, 0, 0.1918], ["La", "2a", 0, 0, 0], ["La", "4i", 0.117, 0, 0.4338], ["Pt", "4i", 0.3305, 0, 0.7484]], "relaxed_in": "r²SCAN", "starting_structure": "a calculated one from the Alexandria database"}, "values": {"plasma_frequency_eV": 2.33, "rms_fermi_velocity_1e5_m_per_s": 3.19, "resistivity_times_mean_free_path_1e-16_ohm_m2": 31.4, "lowest_plasma_frequency_eV": 1.75, "highest_plasma_frequency_eV": 2.98, "resistivity_times_mean_free_path_along_best_axis_1e-16_ohm_m2": 21.4, "resistivity_times_mean_free_path_along_worst_axis_1e-16_ohm_m2": 48.0}, "ground_state": {"method": "r²SCAN", "program": "dft", "energy_above_hull_meV_per_atom": 34, "magnetic_order": "none"}, "notes_on_the_results": {"notes": ["The plasma frequency is 2.98 eV along b, 2.07 at 8° from the normal to the ab plane and 1.75 at 8° from a, with a root mean square of 2.33. On their own k-mesh, these sums have 0.65 states per eV and atom at the Fermi level.", "The resistivity times λ is 21.4 × 10⁻¹⁶ Ω m² along b, 35.8 at 4° from the normal to the ab plane and 48.0 at 4° from a, with a harmonic mean of 31.4."]}, "run_times": {"this_property": ["r²SCAN single point with band energies, 12 runs (7 atoms, 200 k-points): from 8 s (bands at 111 k-points) to 47 s (bands at 1,802 k-points) on 16 vCPUs (AMD EPYC), summing to 4.9 min.", "BoltzTraP2, band interpolation and Boltzmann transport, 4 runs (7 atoms, 6 bands): from 3 s (111 irreducible k-points) to 11 s (1,909 irreducible k-points) on 4 vCPUs (AMD EPYC), summing to 23 s.", "BoltzTraP2, band interpolation and Boltzmann transport (7 atoms, 6 bands, 5,408 irreducible k-points): 89 s on 32 vCPUs (AMD EPYC).", "Together these used 2.1 vCPU-hours."]}}